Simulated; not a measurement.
{"formula": "Sr2UZrO6", "space_group": "P2_1/c", "property": "magnetic ground state among collinear orders", "method": {"name": "r²SCAN+U (U = 1 eV on uranium)", "program": "dft", "known_error": "On oxides and halides of Ce and uranium we have tested it on only two measured magnets, which are too few to give its error."}, "notes": ["The moments are spins alone, and a site's is that within a sphere whose radius is about 0.4 of its atom's shortest bond.", "The values with spin–orbit coupling rest on a further run, with no atom moved and the spins started along c. All the others leave it out. A small change in an actinide's spin doesn't show that the coupling matters little.", "The moments on uranium are the spins alone, without the orbital moment, which opposes the spin and is usually as large or larger. The real moments on uranium, and their order, may be quite different, or they may vanish.", "In our tests on UO₂, CeO₂ and CeF₃, the gap in r²SCAN+U was about 1 to 3 eV too narrow (against the measured gaps in Chen and Kaltsoyannis, J. Phys. Chem. C 126, 11426, 2022; Lukens et al., Chemical Science, 2023; and Itoh et al., Journal of Luminescence, 2009).", "With spin–orbit coupling a gap in r²SCAN+U is usually too narrow, so it needn't be nearer the real one than the gap without."], "caution": "Some of these results are doubtful; see the notes after them.", "values": {"magnetic_order": "antiferromagnetic", "kind_of_order_is_decided_in_this_method": false, "net_moment_μB_per_formula_unit": 0.0, "site_moments_μB": {"U": [1.66, -1.66]}, "with_spin_orbit": {"sizes_of_spin_moments_μB": {"U": 1.56}}, "without_it_on_the_same_k_points": {"sizes_of_spin_moments_μB": {"U": 1.66}}, "list_of_orders": [{"order": "spins opposed in all of the U–U pairs at 5.93 Å, half at 5.96 Å and none at 6.01 Å", "energy_meV_per_magnetic_atom": -0.2}, {"order": "spins opposed in none of the U–U pairs at 5.93 Å, half at 5.96 Å and none at 6.01 Å", "energy_meV_per_magnetic_atom": -0.2}, {"order": "the ground state's order (spins opposed in none of the U–U pairs at 5.93 Å, all at 5.96 Å and none at 6.01 Å)", "energy_meV_per_magnetic_atom": -0.2}, {"order": "spins opposed in none of the U–U pairs at 5.93 Å, half at 5.96 Å and all at 6.01 Å", "energy_meV_per_magnetic_atom": -0.1}, {"order": "parallel spins", "energy_meV_per_magnetic_atom": 0}]}, "structure": {"cell": {"a": 5.93, "b": 6.008, "c": 10.303, "beta": 125.22}, "sites": [["Sr", "4e", 0.2594, 0.0405, 0.7502], ["U", "2a", 0, 0, 0], ["Zr", "2d", 0.5, 0, 0.5], ["O", "4e", 0.1642, 0.0321, 0.2591], ["O", "4e", 0.2636, 0.6992, 0.0487], ["O", "4e", 0.3547, 0.2131, 0.0497]], "relaxed_in": "r²SCAN+U (U = 1 eV on uranium)", "starting_structure": "a calculated one from the Alexandria database"}, "ground_state": {"method": "r²SCAN+U", "program": "dft", "energy_above_hull_meV_per_atom": 27}, "notes_on_the_results": {"notes": ["By their coarse meshes of k-points, the list's energies can be several meV off.", "The lowest orders that were compared lie within 1 meV per magnetic atom of each other, so in this method the crystal would order only below about 10 K, if at all, unless other pairs of spins couple more strongly.", "The magnetic order is undecided, since the lowest states are too close to rank with confidence. One of them has a net moment of 2.0 μB per formula unit, and the values are for another. Spins are parallel out to 5.93 Å, and opposed in all of the U–U pairs at 5.96 Å and in none at 6.01 Å. The spins form alternating (001) layers, 4.2 Å apart.", "This is the lowest state found from nine collinear starts. The list's distances and energies, per U, are from rougher runs with fewer k-points, on the structure relaxed from parallel spins. With the full k-points, and relaxed only where that promised a gain, this state lies 0.2 meV per U below parallel spins. Relaxing this order promised next to no gain, so its structure is the one to which the parallel start relaxed. The gap depends on the order: in r²SCAN+U and on the same k-points, another state, with a net moment of 2.0 μB per formula unit, has a gap that is 0.12 eV narrower. In the rougher runs, an opposed order at −0.1 meV per U has a gap in r²SCAN+U that is 0.19 eV wider than parallel spins'. The list leaves out further states, from −0.1 up.", "The electrons with a U may settle in several states, and this is the lowest that a search found in this cell."]}}